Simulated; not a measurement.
{"formula": "FeSO4·H2O", "space_group": "C2/c", "property": "the elastic constants, and the bulk, shear and Young's moduli", "method": {"name": "small strains, starting from the crystal as relaxed in AM05", "program": "VASP 6.6.1", "run_in": "AM05", "as_run": ["VASP strained the relaxed crystal, in AM05."], "in_general": "The cell is strained slightly along each independent direction, its atoms are relaxed, and the elastic constants are read from the stresses, in the ground state's own method and magnetic order. The moduli are Hill's means for a dense polycrystal at 0 K. They say how a perfect crystal gives at first, and nothing of when it yields or breaks. Our DFT code, VASP or ABINIT gives the forces and stresses, and our own scripts fit the constants to them. Outside our DFT code they also relax the atoms, and they correct VASP's stress for its cutoff.", "caveats": ["The ground state's runs didn't search the filling of the open d or f shell, so a state of lower energy, perhaps with a gap, may have been missed."]}, "notes": ["VASP strained the relaxed crystal, in AM05."], "structure": {"cell": {"a": 6.81, "b": 7.866, "c": 7.615, "beta": 115.03}, "sites": [["Fe", "4c", 0.25, 0.25, 0], ["H", "8f", 0.0924, 0.0435, 0.708], ["S", "4e", 0, 0.418, 0.25], ["O", "4e", 0, 0.8826, 0.25], ["O", "8f", 0.0181, 0.3116, 0.0981], ["O", "8f", 0.1976, 0.4702, 0.8378]], "relaxed_in": "AM05", "starting_structure": "a measured one from the Crystallography Open Database"}, "values": {"bulk_modulus_in_GPa": null, "shear_modulus_in_GPa": null, "Young's_modulus_in_GPa": null}, "notes_on_the_results": {"notes": ["Stiffness: no result. A strained cell's calculation didn't finish."]}, "run_times": {"this_calculation": ["The learned potential PET-OMat, finite-difference Hessian to precondition DFT's relaxation, 5 runs (36 atoms): 16 to 18 s each on 4 vCPUs (AMD EPYC), summing to 83 s.", "VASP, AM05 relaxation in a fixed cell for the elastic constants, 3 runs (36 atoms, 294 k-points, spin-polarised, 4 steps): 2.8 to 3.6 h each on 32 vCPUs (AMD EPYC), summing to 9.4 h.", "VASP, AM05 relaxation in a fixed cell for the elastic constants, unfinished (36 atoms, 294 k-points, spin-polarised): 5.0 h on 32 vCPUs (AMD EPYC).", "Together these used 462 vCPU-hours."]}}